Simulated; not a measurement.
{"formula": "Rb6ZnCl8", "space_group": "R-3", "property": "band gap", "method": {"name": "HSE06, without phonons or spin–orbit coupling, but for the values that name the coupling", "program": "dft"}, "notes": ["HSE06's band edges were sought on its k-mesh, at points where the ground state's bands lie at or near their edges, and where its own levels pointed to a narrower gap. So a place that symmetry doesn't fix is usually taken from those bands, and is only rough.", "Coordinates of k are in the reciprocal axes of the conventional cell."], "values": {"band_gap_eV": 5.75, "gap_type": "indirect, but nearly direct", "valence_top_at": "near k = (0.2, 0, 1.4)", "conduction_bottom_at": "Γ", "least_direct_gap_eV": 5.78, "least_direct_gap_at": "Γ", "band_gap_with_spin_orbit_eV": 5.71}, "structure": {"cell": {"a": 9.308, "c": 18.408}, "sites": [["Rb", "18f", 0.0216, 0.4094, 0.9173], ["Zn", "3a", 0, 0, 0], ["Cl", "6c", 0, 0, 0.3486], ["Cl", "18f", 0.0092, 0.2261, 0.078]], "relaxed_in": "r²SCAN+rVV10", "starting_structure": "a guess, made by putting other elements into a known structure and scaling its cell"}, "ground_state": {"method": "r²SCAN+rVV10", "program": "dft", "energy_above_hull_meV_per_atom": 66, "band_gap_eV": 4.9, "magnetic_order": "none"}, "notes_on_the_results": {"notes": ["The gap with spin–orbit coupling is HSE06's, less the 0.04 eV that the coupling takes from the gap in r²SCAN on this structure."], "on_the_method": {"known_error": "In our tests on ten ionic halides to which it gave 4 to 6 eV, HSE06 was 1.1 to 2.6 eV narrower than the measured band gap."}}, "run_times": {"this_property": ["HSE06 single point with band energies (15 atoms, 16 k-points, bands at 3 k-points): 22 s on 16 vCPUs (Intel Xeon).", "r²SCAN single point, 2 runs (15 atoms): 11 s (3×3×3 k-mesh) and 22 s (80 k-points) on 4 vCPUs (Intel Xeon).", "r²SCAN single point with band energies (15 atoms, 3×3×3 k-mesh, bands at 44 k-points): 10 s on 16 vCPUs (Intel Xeon).", "r²SCAN single point with band energies (15 atoms, 3×3×3 k-mesh, bands at 18 k-points): 22 s on 4 vCPUs (Intel Xeon).", "r²SCAN+SOC single point with band energies (15 atoms, 3×3×3 k-mesh, with a search for the band edges over many further k-points): 9 s on 16 vCPUs (Intel Xeon).", "Together these used 15 vCPU-minutes.", "Of these, the runs added for a study of the band edges with spin–orbit coupling (methods run: r²SCAN, r²SCAN+SOC) used 8.7 vCPU-minutes.", "A calculation may also rest on runs that weren't added for it."]}}